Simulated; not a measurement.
{"formula": "WIr3", "space_group": "P6_3/mmc", "property": "surface energy and work function", "of": {"face": "(1 0 -1 1)", "termination": "WIr, with 2 Ir at 1.08 Å beneath it as cut"}, "method": {"name": "r²SCAN on a slab", "program": "dft", "known_error": "In our r²SCAN tests, work functions were 0.2 eV too low on average and up to 0.7 (37 faces of 16 crystals), and five elements' mean surface energies within 21% of measurement; compounds' are untested."}, "notes": ["The surface stress is rough: in our test on one face of a metal, it went from 0.8 to 1.9 N/m with the mesh and the thickness.", "The cut breaks 28.0 Ir–Ir (2.71 to 2.75 Å) and 28.0 W–Ir (2.72 to 2.75 Å) bonds per nm², for the two new faces together.", "The slab is bare and stoichiometric. A learned potential (PET-OMat) chose its cut and starting positions, from which r²SCAN relaxed it. A reconstruction may have been missed, and no other thickness was tried.", "The values leave out spin–orbit coupling."], "values": {"surface_energy_J_per_m2": 3.35, "work_function_eV": 4.72, "tensile_surface_stress_averaged_over_directions_N_per_m": 3.6, "outer_atoms_move_out_from_slab_middle_A": {"W": -0.23, "Ir": -0.13}}, "structure": {"cell": {"a": 5.507, "c": 4.399}, "sites": [["W", "2c", "1/3", "2/3", 0.25], ["Ir", "6h", 0.8336, 0.6672, 0.25]], "relaxed_in": "r²SCAN", "starting_structure": "a measured one from the Crystallography Open Database", "slab": {"atoms": 32, "thickness_A": 12.9, "surface_cell": {"a": 5.51, "b": 7.05, "gamma": 67.0}}}, "ground_state": {"method": "r²SCAN", "program": "dft", "energy_above_hull_meV_per_atom": 0, "magnetic_order": "none"}, "notes_on_the_results": {"notes": ["Another cut of this face gives 3.45 J/m²."]}, "run_times": {"this_property": ["The learned potential PET-OMat, first guess at the structure, which DFT may not use (8 atoms): 9 s on 4 vCPUs (AMD EPYC).", "The learned potential PET-OMat, screening and relaxations of candidate slabs, 3 runs (at most 112 atoms): from 29 s (1 face) to 76 s (12 faces) on 16 vCPUs, summing to 2.4 min.", "r²SCAN relaxation in a fixed cell, 4 runs (cell with vacuum): from 25 s (24 atoms, 49 k-points, 4 steps) to 4.4 min (32 atoms, 49 k-points, 5 steps) on 16 vCPUs, summing to 10 min.", "r²SCAN single point, 4 runs (cell with vacuum): from 26 s (24 atoms, 100 k-points) to 56 s (24 atoms, 130 k-points) on 16 vCPUs, summing to 2.9 min.", "r²SCAN single point, 3 runs (8 atoms): from 12 s (1,500 k-points) to 72 s (2,100 k-points) on 4 vCPUs (Intel Xeon), summing to 2.4 min.", "Together these used 4.3 vCPU-hours.", "These runs were for 4 cuts of its faces together."]}}